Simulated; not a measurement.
{"formula": "MgCd2ZnO4", "space_group": "Imma", "property": "point defect", "of": {"defect": "Zn vacancy"}, "method": {"name": "DD-RSH-CAM supercell at one k-point, with the atoms held where r²SCAN left them after a search in PBEsol, and corrected for its size", "program": "VASP 6.6.1, with our DFT code for the band gap and the permittivities, and pydefect 0.10.1 for the correction", "known_error": "This sort of defect wasn't checked systematically, but donors' levels deeper than 0.1 eV were 0.4 eV from measured ones on average, and anion vacancies' 0.2 eV."}, "notes": ["Charges from +2 to −2 were calculated, in a supercell of 96 atoms whose images lie 11.0 Å apart. There, at one mean-value k-point, away from Γ, VASP relaxed 29 defect structures with PBEsol, and then, with r²SCAN, the best at each charge that the defect held. A relaxation stops, often at its first step in the second functional, once it is predicted to gain under 4 meV more in the first or 8 meV in the second, and that gain is counted. One that runs out of steps may have up to 50 meV left. The size correction (after Kumagai and Oba) uses a static permittivity of 17.7 to 18.5 by axis.", "At a charge of 0 or above, the vacancy's holes can bond the anions around it in many ways. So further starting structures brought those anions together, or moved one towards the empty site. The most promising new structures, if any, were also relaxed in r²SCAN, and count where it finds them clearly lower. A still lower one isn't ruled out.", "Only the nearest neighbours are listed, so longer bonds may be left out.", "In our tests on nine oxides of Zn, Cd or main-group metals, DD-RSH-CAM's gap was always wider than the measured one, by 0.7 eV on average. So this gap may be too wide, and levels may lie nearer one edge or both than is given.", "The remaining notes are on the crystal's structure and ground state.", "The gap of an oxide of Zn, Cd, In or tetravalent Sn in r²SCAN is often half the real one."], "caution": "Some of these results are doubtful; see the notes after them.", "structure": {"cell": {"a": 6.327, "b": 6.345, "c": 8.975}, "sites": [["Mg", "4c", 0.25, 0.25, 0.25], ["Cd", "4a", 0, 0, 0], ["Cd", "4d", 0.25, 0.25, 0.75], ["Zn", "4b", 0, 0, 0.5], ["O", "8h", 0, 0.0206, 0.2577], ["O", "8i", 0.2314, 0.25, 0.4894]], "relaxed_in": "r²SCAN", "starting_structure": "a calculated one from the Alexandria database"}, "values": {"host_band_gap_eV": 2.9, "stable_charges": [2, -2], "further_charges_may_be_stable": true, "transition_levels": [{"charges": "+2/-2", "above_valence_band_eV": 1.12, "below_conduction_band_eV": 1.78}]}, "ground_state": {"method": "r²SCAN", "program": "our DFT code", "energy_above_hull_meV_per_atom": 77, "magnetic_order": "none"}, "notes_on_the_results": {"notes": ["VASP then ran DD-RSH-CAM on five of the defect's structures and on the perfect cell, with the atoms held. Those are the states that were stable in r²SCAN or might become so, and the hybrid hasn't tested any other charge. The valence-band top is the perfect cell's highest level, moved by r²SCAN's step from its k-point to the true top, and the gap of 2.9 eV is DD-RSH-CAM's by our DFT code. DD-RSH-CAM's share of exact exchange falls from 100% at short range to 21% at long range, which is the inverse of the crystal's electronic permittivity, and is half way between at 0.3 Å.", "As the Fermi level rises through the gap, the defect's charge goes from +2 to −2. (+2/−2) lies 1.12 eV above the valence-band top and 1.78 eV below the conduction-band bottom. It takes more than one electron at once (negative U), and there the charge +1 lies 1.58 eV higher, 0 lies 0.30 eV higher and −1 lies 0.03 eV higher.", "Counting from the valence-band top, the study from r²SCAN's energies, in HSE06's gap of 1.9 eV, has (+2/−1) unsettled at 0.32 eV; (−1/−2) at 0.49 eV. That puts (−1/−2) 1.44 eV below HSE06's conduction-band bottom. That study's energy at a charge of −1 isn't plain r²SCAN's, whose self-interaction tends to spread a carrier. The trapped hole's energy is taken from its orbital, as calculated in the same structure without that carrier. Not all of that study's levels are settled.", "At a charge of −2, its 6 nearest O (at first 2.17 Å away) move about 0.2 Å outwards. At a charge of +2, one O atom nearby moves 1.7 Å, into the empty site, and then has 2 O at 1.49 Å.", "At a charge of +2, DD-RSH-CAM leaves a force of 2.1 eV/Å, net of any in the perfect cell, on an atom, so that state might gain up to some tenths of an eV by relaxing. With self-interaction taken out, the study in r²SCAN traps a hole 0.49 eV from the valence-band top, at a charge of −1. Methods can differ by half an eV or more on such a carrier, even on one structure.", "The study in r²SCAN has these doubts, which the hybrid hasn't tested. With the Fermi level at the valence-band top, Cd on Zn's site and a distant vacancy of Cd together cost 0.6 eV less, so there this vacancy may turn into such a pair."]}, "run_times": {"this_property": ["Our DFT code, r²SCAN DFPT permittivity and Born charges with their ground state (16 atoms, 5×5×5 k-mesh, 7×7×7 k-mesh for the density and further k-points of its own for the field's response): 1.7 min on 16 vCPUs (AMD EPYC).", "Our DFT code, RPA@r²SCAN dielectric matrix at one q-point with its ground state (16 atoms, 4 k-points, 751 empty bands, 150 eV screening cutoff): 25 s on 16 vCPUs (Intel Xeon).", "Our DFT code, DD-RSH-CAM single point (16 atoms, 75 k-points): 58 s on 16 vCPUs (Intel Xeon).", "Our DFT code, DD-RSH-CAM's screened stand-in single point with band energies, 2 runs (16 atoms, 75 k-points): 1.9 min (bands at 1 k-point) and 3.6 min (bands at 3 k-points) on 16 vCPUs (Intel Xeon).", "Our DFT code, r²SCAN single point (16 atoms, 4×4×4 k-mesh): 14 s on 4 vCPUs (Intel Xeon Platinum 8488C).", "Our DFT code, HSE06 single point with band energies, 2 runs (16 atoms, 75 k-points): 45 s (bands at 3 k-points) and 59 s (bands at 1 k-point) on 16 vCPUs (AMD EPYC).", "Our DFT code, r²SCAN single point with band energies (16 atoms, 5×5×5 k-mesh, bands at 4 k-points): 6 s on 16 vCPUs (AMD EPYC).", "Our DFT code, r²SCAN DFPT Γ-point phonons, permittivity and Born charges with their ground state (16 atoms, 5×5×5 k-mesh, 7×7×7 k-mesh for the density and further k-points of its own for the field's response): 96 s on 16 vCPUs (AMD EPYC).", "pydefect, finite-size charge corrections, 30 runs: 1 to 3 s each on 4 vCPUs, summing to 61 s.", "Its runs, timed or not, include those on the perfect crystal, and the semilocal search for the defect's structures."]}}